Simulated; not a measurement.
{"material": "amorphous SiO₂/largely crystalline HfO₂ with an oxide layer of 75% Sc and 25% In", "family": "dipole layers between amorphous silica and largely crystalline hafnia", "design": {"dopant": "Sc", "codopant": "In", "share": 25}, "added_cations_1e14_per_cm2": {"In": 1.81, "Sc": 5.44}, "method": "Learned potentials made this structure. NEP89 quenched the two films, and PET-MAD relaxed them, and then, with every mass set to 25 u, melted the middle of the stack at 5000 K, held it at 3200 K for 4.5 ps, cooled it to 1400 K in 9 ps and then to 100 K, and relaxed it. r²SCAN at 500 eV (PAW, Γ point, dipole correction) then relaxed it for up to 12 steps, towards 0.12 eV/Å. Atoms tagged 0 stayed where the potentials put them, and those tagged 2 moved as one body. The undoped stacks' and crystalline oxides' values were calculated beforehand in the DFT code, with the same PAW files. A threshold shift is the vacuum step of a blank, which is the same stack with a layer of HfO₂, less this stack's.", "check_against_measurements": "This method missed its check: for six elements, differences between mean shifts were 0.32 V off, where 0.25 was allowed and predicting no change gives 0.44. That supports a large change's direction, and not its size. The other quantities are unchecked. No measured shift was compared for In. Measured with Sc alone, in other stacks: −0.05 V for a whole film of its oxide, with fixed charge taken out (Adachi et al., ECS Transactions 11(4), 157, 2007).", "limits": "There is no silicon channel, gate metal or fixed charge, and the layer was put at the interface by hand. The potentials have no explicit long-range electrostatics. PET-MAD's energies favour large dipoles more than r²SCAN's do, so it probably exaggerates differences between layers. The slab's free faces can set its gap. The melt's height is fixed by an assumed volume for each oxide, which the added thickness mostly repeats.", "note": "This is one small glass. Its step scatters from glass to glass by 0.6 to 1.2 V, depending on the layer, so only the mean of many is a prediction. A state's shares are as the DFT code divides it among the atoms, and another division would give other shares.", "zero_of_the_shifts": "The blank only adds HfO₂ to HfO₂, which should shift nothing, yet its vacuum step lies 0.26 ± 0.05 V from that of the stack with no layer, for an unknown cause. So the zero of these shifts is unsure by about that much, and those from the blank were mostly more negative than the measured ones. This layer's mean shift is negative from the blank and positive from the stack with no layer, so the calculation doesn't show which way it moves a threshold.", "threshold_shift_of_all_cells_V": {"mean": -0.006, "standard_error": 0.071, "cells": 124, "mean_from_the_stack_with_no_layer": 0.261}, "r2SCAN": {"vacuum_step_hafnia_less_silica_eV": -2.087, "slab_gap_eV": 3.922, "highest_filled_state_shares": {"O": 0.95, "Si": 0.01, "Hf": 0.01, "Sc": 0.03, "In": 0.0}, "lowest_empty_state_shares": {"O": 0.49, "Si": 0.03, "Hf": 0.15, "Sc": 0.09, "In": 0.24}, "threshold_shift_V": 0.229, "largest_force_left_eV_per_angstrom": 0.055, "dopants": {"In": {"effective_coordination_number": 4.26, "oxygen_bond_angstrom": 2.077, "share_of_its_oxygens_on_Si": 0.75, "share_of_its_oxygens_on_Hf": 0.38}, "Sc": {"effective_coordination_number": 4.95, "oxygen_bond_angstrom": 2.075, "share_of_its_oxygens_on_Si": 0.52, "share_of_its_oxygens_on_Hf": 0.56}}, "Si_O_Si_bridges": 39, "oxygens_on_one_Si": 19, "O_O_bonds": 0}, "structure_from_the_learned_potentials": {"cell_angstrom": [10.5, 10.5, 29.0], "elements": "O O Si O Si O O O O O Si Si O O O O O O O Si O O Si O O O O O Si O O O O Si O Si O Si O O Si O O O Si O O O Si O Si Si Si Si Si O O O O O O O O O Si Si Si Si O Si O Si Hf O O O Hf Hf O O O O O O Hf Hf O O O O O O O O O O O O O O O Hf Hf O O Hf Hf O O Hf Hf O O O Hf O O Hf Hf Hf O Hf O O O O O Hf O O Hf Hf O Hf O O O O Hf Hf O O Hf Hf Sc O O O O O O O Sc O O In O Sc In Sc Sc O Sc O", "tags": "00010011011110000011101100110101000001010110010010111111110011111000000011221221212122212111122122222211211112222122112211212112221121111212111211111111111111111111", "positions_angstrom": [[3.497, 2.172, 6.376], [4.709, 10.22, 8.703], [0.591, 2.062, 8.738], [7.521, 2.63, 9.51], [2.102, 1.363, 6.386], [1.678, 7.81, 5.278], [1.756, 4.81, 17.115], [2.861, 3.41, 11.055], [9.574, 1.588, 8.394], [8.634, 0.558, 10.647], [6.807, 4.038, 9.892], [9.097, 5.366, 11.663], [5.444, 3.875, 10.754], [1.025, 2.388, 5.72], [9.637, 4.157, 6.469], [4.038, 8.484, 5.93], [7.383, 0.137, 8.345], [5.687, 0.768, 6.536], [4.756, 8.177, 11.063], [4.04, 4.498, 11.265], [10.057, 6.03, 10.493], [10.448, 8.305, 9.011], [4.65, 1.0, 9.7], [7.768, 4.922, 10.846], [1.365, 6.654, 7.659], [8.922, 6.267, 8.089], [8.306, 7.946, 10.179], [2.351, 7.921, 9.925], [2.509, 8.99, 6.036], [8.821, 6.558, 12.78], [2.26, 10.498, 5.511], [3.184, 0.932, 10.336], [4.19, 7.248, 8.307], [8.236, 1.189, 9.213], [9.948, 6.637, 5.743], [6.011, 10.142, 7.677], [7.526, 5.428, 6.049], [3.871, 7.339, 9.932], [5.747, 3.474, 6.451], [5.608, 9.833, 13.269], [4.978, 2.168, 6.99], [1.474, 9.845, 14.548], [9.698, 4.128, 12.475], [4.911, 2.234, 8.633], [9.001, 5.64, 6.598], [3.891, 4.913, 12.811], [5.216, 6.1, 6.411], [1.629, 1.094, 7.934], [1.089, 0.119, 13.167], [0.963, 3.523, 8.098], [6.856, 2.771, 14.777], [9.348, 7.044, 9.407], [5.099, 8.357, 12.67], [2.235, 1.94, 11.14], [3.177, 7.413, 14.879], [3.796, 5.803, 10.364], [5.877, 1.577, 15.497], [7.722, 1.678, 13.759], [6.573, 4.87, 8.504], [2.074, 9.091, 7.589], [8.374, 8.277, 14.785], [5.758, 0.968, 10.813], [0.815, 1.982, 10.333], [0.721, 9.636, 11.958], [7.944, 7.825, 13.266], [6.244, 4.941, 6.897], [4.938, 7.596, 6.939], [1.471, 7.997, 8.584], [6.199, 8.6, 7.211], [1.042, 6.544, 6.06], [1.518, 5.007, 5.776], [0.704, 3.779, 6.495], [0.588, 5.511, 15.796], [7.811, 8.525, 18.576], [6.214, 6.493, 21.907], [9.714, 3.97, 21.717], [5.739, 3.906, 19.64], [7.964, 5.378, 22.199], [7.959, 9.257, 23.653], [3.183, 1.097, 17.291], [6.214, 3.968, 21.715], [6.056, 0.328, 17.961], [2.713, 6.492, 21.908], [10.336, 8.649, 16.626], [4.463, 5.378, 22.199], [0.962, 0.13, 22.185], [7.966, 6.818, 23.719], [0.566, 0.882, 16.515], [9.712, 1.249, 21.899], [0.961, 1.084, 20.18], [7.464, 4.835, 19.298], [9.329, 2.726, 18.47], [6.757, 2.748, 18.063], [4.461, 9.258, 23.657], [4.463, 6.817, 23.722], [1.719, 6.74, 14.744], [6.21, 9.221, 21.703], [4.461, 4.004, 23.668], [9.713, 6.495, 21.897], [4.461, 1.562, 23.713], [9.714, 9.224, 21.701], [6.214, 7.967, 23.289], [4.838, 2.371, 17.154], [4.492, 2.271, 19.398], [2.713, 9.218, 21.703], [7.758, 4.501, 17.272], [8.315, 7.783, 16.838], [0.918, 4.822, 20.082], [9.333, 5.86, 16.74], [0.962, 5.378, 22.198], [9.714, 7.966, 23.284], [0.964, 4.004, 23.67], [0.962, 1.561, 23.716], [8.221, 0.116, 16.401], [2.713, 7.967, 23.29], [2.712, 1.245, 21.897], [1.826, 2.864, 18.684], [6.302, 9.496, 19.433], [9.713, 2.711, 23.297], [6.213, 2.711, 23.295], [6.369, 7.406, 13.084], [2.84, 1.063, 19.307], [7.962, 4.004, 23.671], [2.179, 9.619, 18.727], [2.711, 3.968, 21.714], [4.398, 5.299, 20.168], [3.336, 8.396, 16.173], [4.461, 0.129, 22.183], [0.958, 6.817, 23.719], [6.212, 1.245, 21.901], [0.127, 2.924, 19.912], [2.67, 4.877, 18.975], [7.962, 1.562, 23.717], [3.179, 8.338, 19.782], [0.524, 3.665, 15.111], [8.269, 9.231, 12.5], [4.468, 4.304, 17.939], [0.962, 9.257, 23.655], [4.528, 4.392, 14.579], [7.963, 0.132, 22.184], [4.972, 7.979, 18.971], [7.845, 0.359, 19.968], [7.991, 1.136, 18.137], [2.713, 2.711, 23.293], [1.748, 9.665, 16.682], [8.306, 3.278, 15.492], [6.056, 3.562, 13.605], [4.323, 10.236, 20.112], [6.868, 6.229, 17.045], [2.038, 1.367, 12.648], [3.476, 3.061, 15.627], [4.246, 6.229, 15.383], [9.586, 9.323, 10.939], [6.263, 8.431, 16.321], [2.527, 6.819, 18.758], [6.357, 10.128, 15.341], [3.752, 7.992, 13.485], [1.672, 2.581, 16.54], [7.088, 0.518, 12.189], [5.043, 7.137, 17.095], [9.611, 2.804, 13.895], [6.06, 3.905, 15.995], [9.86, 10.165, 15.348], [10.215, 0.899, 13.673]]}, "structure_after_r2SCAN": {"cell_angstrom": [10.5, 10.5, 29.0], "elements": "O O Si O Si O O O O O Si Si O O O O O O O Si O O Si O O O O O Si O O O O Si O Si O Si O O Si O O O Si O O O Si O Si Si Si Si Si O O O O O O O O O Si Si Si Si O Si O Si Hf O O O Hf Hf O O O O O O Hf Hf O O O O O O O O O O O O O O O Hf Hf O O Hf Hf O O Hf Hf O O O Hf O O Hf Hf Hf O Hf O O O O O Hf O O Hf Hf O Hf O O O O Hf Hf O O Hf Hf Sc O O O O O O O Sc O O In O Sc In Sc Sc O Sc O", "tags": "00010011011110000011101100110101000001010110010010111111110011111000000011221221212122212111122122222211211112222122112211212112221121111212111211111111111111111111", "positions_angstrom": [[3.497, 2.172, 6.376], [4.709, 10.22, 8.703], [0.591, 2.062, 8.738], [7.518, 2.621, 9.513], [2.102, 1.363, 6.386], [1.678, 7.81, 5.278], [1.646, 4.594, 16.98], [2.85, 3.347, 11.064], [9.574, 1.588, 8.394], [8.607, 0.53, 10.645], [6.794, 4.025, 9.879], [9.107, 5.29, 11.623], [5.429, 3.866, 10.724], [1.025, 2.388, 5.72], [9.637, 4.157, 6.469], [4.038, 8.484, 5.93], [7.383, 0.137, 8.345], [5.687, 0.768, 6.536], [4.752, 8.087, 11.015], [4.013, 4.456, 11.222], [10.069, 5.984, 10.473], [10.448, 8.305, 9.011], [4.629, 0.998, 9.691], [7.75, 4.914, 10.833], [1.365, 6.654, 7.659], [8.922, 6.267, 8.089], [8.314, 7.908, 10.184], [2.336, 7.89, 9.925], [2.509, 8.99, 6.036], [8.855, 6.453, 12.774], [2.26, 10.498, 5.511], [3.158, 0.889, 10.308], [4.19, 7.248, 8.307], [8.236, 1.189, 9.213], [9.948, 6.637, 5.743], [6.011, 10.142, 7.677], [7.526, 5.428, 6.049], [3.836, 7.277, 9.906], [5.747, 3.474, 6.451], [5.572, 9.663, 13.215], [4.978, 2.168, 6.99], [1.446, 9.685, 14.452], [9.664, 4.012, 12.406], [4.911, 2.234, 8.633], [9.001, 5.64, 6.598], [3.915, 4.878, 12.766], [5.216, 6.1, 6.411], [1.629, 1.094, 7.934], [1.091, 0.011, 13.1], [0.963, 3.523, 8.098], [6.783, 2.547, 14.73], [9.363, 7.019, 9.408], [5.073, 8.19, 12.616], [2.219, 1.882, 11.133], [3.121, 7.166, 14.786], [3.715, 5.738, 10.308], [5.83, 1.346, 15.467], [7.688, 1.444, 13.757], [6.573, 4.87, 8.504], [2.074, 9.091, 7.589], [8.239, 8.134, 14.743], [5.708, 0.988, 10.833], [0.797, 1.956, 10.334], [0.767, 9.57, 11.85], [7.924, 7.703, 13.196], [6.244, 4.941, 6.897], [4.938, 7.596, 6.939], [1.471, 7.997, 8.584], [6.199, 8.6, 7.211], [1.042, 6.544, 6.06], [1.518, 5.007, 5.776], [0.704, 3.779, 6.495], [0.484, 5.312, 15.676], [7.668, 8.27, 18.521], [5.996, 6.222, 21.776], [9.496, 3.699, 21.587], [5.56, 3.678, 19.514], [7.745, 5.107, 22.069], [7.741, 8.986, 23.522], [3.04, 0.871, 17.179], [5.995, 3.698, 21.585], [5.902, 0.086, 17.864], [2.495, 6.222, 21.778], [10.259, 8.429, 16.476], [4.245, 5.108, 22.068], [0.744, -0.141, 22.054], [7.748, 6.547, 23.589], [0.444, 0.66, 16.42], [9.494, 0.979, 21.768], [0.765, 0.836, 20.046], [7.311, 4.598, 19.258], [9.144, 2.517, 18.348], [6.595, 2.531, 17.986], [4.242, 8.987, 23.526], [4.245, 6.546, 23.592], [1.665, 6.497, 14.62], [5.992, 8.95, 21.573], [4.243, 3.733, 23.538], [9.495, 6.224, 21.767], [4.243, 1.291, 23.583], [9.495, 8.953, 21.571], [5.996, 7.697, 23.159], [4.693, 2.127, 17.046], [4.311, 2.034, 19.292], [2.495, 8.948, 21.572], [7.676, 4.272, 17.208], [8.218, 7.563, 16.781], [0.718, 4.57, 19.955], [9.248, 5.644, 16.667], [0.744, 5.107, 22.067], [9.495, 7.695, 23.154], [0.746, 3.733, 23.539], [0.744, 1.291, 23.585], [8.136, -0.125, 16.357], [2.495, 7.696, 23.159], [2.494, 0.974, 21.767], [1.639, 2.628, 18.556], [6.112, 9.224, 19.31], [9.495, 2.44, 23.166], [5.994, 2.44, 23.165], [6.368, 7.254, 12.971], [2.659, 0.823, 19.178], [7.743, 3.733, 23.541], [2.016, 9.389, 18.597], [2.493, 3.698, 21.583], [4.188, 5.056, 20.045], [3.236, 8.133, 16.096], [4.243, -0.142, 22.053], [0.74, 6.546, 23.589], [5.994, 0.974, 21.77], [-0.057, 2.679, 19.785], [2.481, 4.635, 18.862], [7.744, 1.291, 23.587], [2.971, 8.087, 19.649], [0.417, 3.47, 15.0], [8.294, 9.133, 12.494], [4.306, 4.061, 17.823], [0.743, 8.986, 23.525], [4.457, 4.144, 14.488], [7.744, -0.139, 22.053], [4.774, 7.725, 18.858], [7.649, 0.111, 19.872], [7.806, 0.903, 18.061], [2.494, 2.44, 23.163], [1.634, 9.427, 16.548], [8.222, 3.102, 15.421], [5.962, 3.265, 13.525], [4.136, 9.991, 19.991], [6.791, 5.998, 16.994], [2.031, 1.287, 12.636], [3.37, 2.806, 15.494], [4.187, 5.989, 15.298], [9.593, 9.305, 10.901], [6.164, 8.214, 16.28], [2.261, 6.576, 18.69], [6.308, 9.891, 15.258], [3.739, 7.794, 13.431], [1.541, 2.353, 16.4], [7.033, 0.372, 12.137], [4.96, 6.881, 16.995], [9.519, 2.637, 13.784], [5.964, 3.695, 15.908], [9.75, 9.981, 15.226], [10.196, 0.753, 13.592]]}, "run_times": ["melt and quench of 2 cells with the learned potential PET-MAD, 64 runs (164 atoms): 2,433 to 5,319 s each on 4 vCPUs (AMD EPYC, Intel Xeon).", "r²SCAN relaxation, 126 runs (164 atoms): 102 to 1,076 s each on 16 vCPUs (AMD EPYC, Intel Xeon).", "HSE06 single point, 4 runs (164 atoms): 652 to 1,494 s each on 16 vCPUs (AMD EPYC, Intel Xeon)."]}